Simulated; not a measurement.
{"formula": "Sn3O4", "space_group": "P2_1/c", "property": "point defect", "of": {"defect": "Sn vacancy", "site": ["Sn", "4e", 0.3263, 0.0018, 0.7091]}, "method": {"name": "HSE06 supercell at one k-point, with the atoms relaxed from where r²SCAN+rVV10 left them after a search in PBEsol, and corrected for its size, with r²SCAN+rVV10's changes of energy in a larger supercell of 112 atoms", "program": "VASP 6.6.1, with our DFT code for the band gap and the permittivities, and pydefect 0.10.1 for the correction", "known_error": "This sort of defect wasn't checked systematically, but donors' levels deeper than 0.1 eV were 0.3 eV from measured ones on average, and anion vacancies' 0.5 eV; those tests had no larger supercell and no relaxation in the hybrid."}, "notes": ["An element's sites are numbered in the order in which the structure lists them.", "The remaining notes are on the crystal's structure and ground state.", "The gap in r²SCAN+rVV10 is typically 20 to 30% too narrow, by our tests."], "caution": "Some of these results are doubtful; see the notes after them.", "structure": {"cell": {"a": 8.142, "b": 4.843, "c": 5.751, "beta": 94.85}, "sites": [["Sn", "2a", 0, 0, 0], ["Sn", "4e", 0.3263, 0.0018, 0.7091], ["O", "4e", 0.0965, 0.1975, 0.7245], ["O", "4e", 0.2313, 0.6802, 0.5028]], "relaxed_in": "r²SCAN+rVV10", "starting_structure": "a calculated one from the Materials Cloud three-dimensional crystals database, as copied in the data set Massive Atomic Diversity"}, "values": {"host_band_gap_eV": 2.51, "stable_charges": null, "transition_levels": [{"charges": "0/-1", "above_valence_band_eV": null, "below_conduction_band_eV": null}, {"charges": "-1/-2", "above_valence_band_eV": null, "below_conduction_band_eV": null}]}, "ground_state": {"method": "r²SCAN+rVV10", "program": "our DFT code", "energy_above_hull_meV_per_atom": 25, "magnetic_order": "none"}, "notes_on_the_results": {"notes": ["Charges from +2 to −2 were calculated, in a supercell of 56 atoms whose images lie 9.7 Å apart. There, at one mean-value k-point, away from Γ, VASP relaxed 33 defect structures with PBEsol, and then, with r²SCAN+rVV10, the best at each charge that the defect held. A relaxation stops, often at its first step in the second functional, once it is predicted to gain under 4 meV more in the first or 8 meV in the second, and that gain is counted. One that runs out of steps may have up to 50 meV left. The size correction (after Kumagai and Oba) uses a static permittivity of 10.6 to 11.9 by axis. Each of two sites of Sn had its own search through the charges. The numbers here are for the site Sn2, on which the defect costs least in r²SCAN+rVV10, to within 0.1 eV, in mid-gap.", "VASP then relaxed the perfect cell and five of the defect's structures in HSE06, on the same lattice but without dispersion forces. The perfect cell's atoms moved by up to 0.02 Å, which gained 0.03 eV, and the defect's structures were given the same moves beforehand. The valence-band top is the perfect cell's highest level, moved by r²SCAN's step from its k-point to the true top. The gap of 2.51 eV is HSE06's by our DFT code on r²SCAN's structure, plus the 0.02 eV by which relaxing widened it at the cell's k-point. These values leave out spin–orbit coupling, which hardly changes the ground state's gap.", "With r²SCAN+rVV10, VASP also relaxed the states that are stable or nearly so in a larger supercell, of 112 atoms whose images lie 12.7 Å apart, and corrected them likewise. That changed their energies by +0.14 eV at −2. HSE06 wasn't run in that cell, and its energies at those charges are given the same changes.", "As the Fermi level rises through the gap, the defect's charge seems to go from 0 to −1, then −2. (0/−1) isn't settled: at a charge of 0, a further hole may well be held like the one before it, but this method can't show by how much. (−1/−2) isn't settled: at a charge of −1, its hole might trap itself in so polar a crystal, and no distortion that would trap it was calculated. It isn't known whether the defect can turn positive.", "Counting from the valence-band top, the study from r²SCAN+rVV10's energies, in HSE06's gap of 2.49 eV on r²SCAN's structure, has (0/−1) not settled; (−1/−2) not settled. Not all of that study's levels are settled.", "At a charge of −2, its 3 nearest O (at first 2.06 to 2.10 Å away) move about 0.15 Å outwards.", "The defect's own relaxation in HSE06 gained 0.05 eV at +2, 0.09 eV at +1, 0.06 eV at 0 and 0.02 eV at −2.", "The levels on the other site are only for information, and are from r²SCAN+rVV10's energies in the first supercell, counted from HSE06's valence-band top. On Sn1 it costs 0.07 eV more in mid-gap, and has (+2/0) at 0.29 eV; (0/−2) unsettled at 0.39 eV. So a lower state on another site may have been missed.", "These further numbers aren't settled. A state at a charge of −1 isn't counted, since a carrier is held only weakly or loosely, and a distortion that wasn't calculated might trap it. If it is counted, then by HSE06's own states, at +2, +1, 0, −1 and −2, (0/−1) lies 1.30 eV inside the valence band, and (−1/−2) lies 0.70 eV above the valence-band top. The energy of so spread a hole depends on the cell. At its one k-point, the perfect crystal's highest filled level lies 0.26 eV below the valence-band top, and the hole gains up to 0.14 eV by exchange with itself.", "The study in r²SCAN has these doubts, which the hybrid hasn't tested. Two or more of the vacancy's holes can bond the anions around it in many ways, and the search began from few of those. In our tests on cations' vacancies a wider one lowered some states by over 1 eV, and changed the stable charges of 25 of 38, mostly by adding a positive one low in the gap. So at the charges that hold that many holes the energy may be too high, and a stable charge or a level may be missing or wrong.", "HSE06 often makes so wide a gap too narrow, by a few tenths of an eV or, in the widest, by over 2 eV, so levels may lie further from one edge or both than is given, and one just inside the true gap may be missed."]}, "run_times": {"this_property": ["Our DFT code, r²SCAN single point, 2 runs (14 atoms): 6 s (48 k-points) and 15 s (160 k-points) on 4 vCPUs.", "Our DFT code, r²SCAN single point with band energies, 4 runs (14 atoms): from 7 s (48 k-points, bands at 24 k-points) to 20 s (48 k-points, bands at 97 k-points) on 4 vCPUs, summing to 46 s.", "Our DFT code, HSE06 single point with band energies (14 atoms, 48 k-points, bands at 7 k-points): 1.8 min on 16 vCPUs (AMD EPYC).", "Our DFT code, r²SCAN DFPT Γ-point phonons, permittivity and Born charges with their ground state (14 atoms, 72 k-points, further k-points of its own for the field's response): 45 s on 16 vCPUs (AMD EPYC).", "pydefect, finite-size charge corrections, 41 runs: 2 to 3 s each on 4 vCPUs, summing to 87 s.", "Its runs, timed or not, include those on the perfect crystal, and the semilocal search for the defect's structures."]}}